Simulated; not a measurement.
{"formula": "Sc3MnRh4", "space_group": "R-3m", "property": "relaxed structure and formation energy", "method": {"name": "r²SCAN", "program": "dft", "known_error": "On magnetic metals in our tests, it missed measured formation enthalpies by 0.08 eV per atom and volumes by 2% on average. Its competing phases and elements may have used any of our builds. Put on one zero, their energies agreed within 0.13 meV per atom in nine of ten, but about one magnetic run in fifty ended in another state."}, "notes": ["A learned potential took the relaxation's first steps, and DFT finished it. No distortion of lower symmetry was looked for, except any that an order of spins or orbitals brings, so the crystal may be unstable against one.", "The hull is built from a list of measured and predicted phases of these elements, in the same method. Most of those were relaxed by a learned potential and then loosely by DFT, which in a few left the potential's cell as it was.", "In our tests the cohesive energies of 22 transition metals missed by 0.4 eV per atom on average, and a compound carries its elements' errors in proportion.", "The states at the Fermi level are averaged over about 0.1 eV.", "A label such as Sc1 counts that element's sites, in the structure's order.", "The formation energy is relative to hcp Sc (ferromagnetic in r²SCAN, unlike the real metal; the moments lower that metal by about 40 meV per Sc atom), antiferromagnetic δ-Mn (lower in r²SCAN than its usual form) and fcc Rh.", "Our list of phases has no other structure of this formula, so none was compared.", "r²SCAN can give a metal moments that are too large, or that the real one lacks, and can choose the wrong order."], "structure": {"cell": {"a": 4.477, "c": 21.95}, "sites": [["Sc", "3a", 0, 0, 0], ["Sc", "6c", 0, 0, 0.246], ["Mn", "3b", 0, 0, 0.5], ["Rh", "6c", 0, 0, 0.1246], ["Rh", "6c", 0, 0, 0.3755]], "relaxed_in": "r²SCAN", "before_relaxation": {"source": "a guess, made by putting other elements into another crystal's structure, and relaxing or resizing it with learned potentials", "space_group": "R-3m", "cell": {"a": 4.485, "c": 21.987}, "sites": [["Sc", "3a", 0, 0, 0], ["Sc", "6c", 0, 0, 0.2462], ["Mn", "3b", 0, 0, 0.5], ["Rh", "6c", 0, 0, 0.1253], ["Rh", "6c", 0, 0, 0.376]]}}, "values": {"formation_energy_eV_per_atom": -0.945, "energy_above_hull_meV_per_atom": 3, "cohesive_energy_eV_per_atom": 5.58, "band_gap_eV": 0.0, "states_at_fermi_level_per_eV_per_atom": 0.24, "unenhanced_sommerfeld_coefficient_mJ_per_K2_per_mol_of_atoms": 0.56, "density_g_per_cm3": 7.86, "volume_Å3_per_atom": 15.87, "magnetic_order": "ferromagnetic", "kind_of_order_is_decided_in_this_method": true, "net_moment_μB_per_formula_unit": 4.54, "dimensions_of_bonding": 3, "is_polar": false, "nearest_neighbours_Å": {"Sc–Rh": 2.66, "Mn–Rh": 2.73}, "neighbours": {"Sc1": "8 Rh (2 at 2.74 and 6 at 2.75 Å) and 6 Sc at 3.22 Å", "Sc2": "8 Rh at 2.66 to 2.84 Å, 3 Mn at 3.12 Å and 3 Sc at 3.22 Å", "Mn": "8 Rh (2 at 2.73 and 6 at 2.74 Å) and 6 Sc at 3.12 Å", "Rh1": "5 Sc (1 at 2.66, 3 at 2.71 and 1 at 2.74 Å), 3 Mn at 2.74 Å and 6 Rh (3 at 3.16 and 3 at 3.18 Å)", "Rh2": "1 Mn at 2.73 Å, 7 Sc (3 at 2.75, 3 at 2.77 and 1 at 2.84 Å) and 6 Rh (3 at 3.16 and 3 at 3.18 Å)"}, "lowest_mixture_of_other_formulas": [{"formula": "Sc2MnRh3", "space_group": "P-3m1", "share_of_atoms": 0.75, "formation_energy_eV_per_atom": -0.905, "structure_is_by_analogy": true}, {"formula": "ScRh", "space_group": "Pm-3m", "share_of_atoms": 0.25, "formation_energy_eV_per_atom": -1.075, "structure_is_from": "the Materials Project"}], "energy_above_that_mixture_meV_per_atom": 3}, "notes_on_the_results": {"notes": ["The relaxed crystal is itself among the listed phases, one built by analogy with a form of Sc₃Rh₄Ga.", "Its electrons could fill whole bands, but these overlap the next by at least 1.34 eV."]}, "run_times": {"relaxation_and_ground_state": ["The learned potential PET-OMat, first guess at the structure, which DFT may not use (8 atoms): 10 s on 4 vCPUs (AMD EPYC).", "r²SCAN single point, 4 runs (8 atoms, spin-polarised): from 8 s (108 k-points) to 17 s (400 k-points, light settings) on 4 vCPUs (AMD EPYC), summing to 54 s.", "r²SCAN single point, 6 runs (spin-polarised): from 11 s (16 atoms, 196 k-points, light settings) to 27 s (16 atoms, 432 k-points) on 16 vCPUs (AMD EPYC), summing to 1.8 min.", "r²SCAN relaxation (8 atoms, 338 k-points, spin-polarised, 5 steps): 12 s on 16 vCPUs (AMD EPYC).", "r²SCAN single point with band energies (8 atoms, 864 k-points, bands at 180 k-points, spin-polarised): 19 s on 16 vCPUs (AMD EPYC).", "Together these used 41 vCPU-minutes."]}}